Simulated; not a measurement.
{"material": "amorphous SiO₂/largely crystalline HfO₂ with an oxide layer of Mg, at 10.9×10¹⁴ cations/cm²", "family": "thinner and thicker dipole layers between amorphous silica and largely crystalline hafnia", "design": {"dopant": "Mg", "codopant": null, "share": 50, "cations": 12}, "added_cations_1e14_per_cm2": {"Mg": 10.88}, "method": "Learned potentials made this structure. NEP89 quenched the two films, and PET-MAD relaxed them, and then, with every mass set to 25 u, melted the middle of the stack at 5000 K, held it at 3200 K for 4.5 ps, cooled it to 1400 K in 9 ps and then to 100 K, and relaxed it. r²SCAN at 500 eV (PAW, Γ point, dipole correction) then relaxed it for up to 12 steps, towards 0.12 eV/Å. Atoms tagged 0 stayed where the potentials put them, and those tagged 2 moved as one body. The undoped stacks' and crystalline oxides' values were calculated beforehand in the DFT code, with the same PAW files. A threshold shift is the vacuum step of a blank, which is the same stack with a layer of HfO₂, less this stack's. The blank's layer has as many cations as this one. What HSE06 adds to the blank is taken from a blank with eight. No cell was tested for whether bonds still join the silica to the hafnia.", "check_against_measurements": "At this dose the method failed its check. With La, Al and Y, mean shifts from the blank were 0.37 V off, where predicting no shift gives 0.29, though the three came out in the measured order. From the stack with no layer, which wasn't the check's zero, they were 0.20 V off. The measured values were interpolated or scaled from other doses, and the other elements and quantities are unchecked at this one. Measured with Mg alone, in other stacks: −0.2 V (Ritzenthaler et al., ICICDT 2015) and −0.5 V (Sato et al., VLSI Symposium 2008), both at unknown doses.", "limits": "There is no silicon channel, gate metal or fixed charge, and the layer was put at the interface by hand. The potentials have no explicit long-range electrostatics. PET-MAD's energies favour large dipoles more than r²SCAN's do, so it probably exaggerates differences between layers. The slab's free faces can set its gap. The melt's height is fixed by an assumed volume for each oxide, which the added thickness mostly repeats.", "note": "This is one small glass. Its step scatters from glass to glass by 0.6 to 1.2 V, depending on the layer, so only the mean of many is a prediction. A state's shares are as the DFT code divides it among the atoms, and another division would give other shares.", "zero_of_the_shifts": "The blank only adds HfO₂ to HfO₂, which should shift nothing, yet its vacuum step lies 0.41 ± 0.05 V from that of the stack with no layer, for an unknown cause. So the zero of these shifts is unsure by about that much, and those from the blank were mostly more negative than the measured ones.", "threshold_shift_of_all_cells_V": {"mean": -0.498, "standard_error": 0.091, "cells": 128, "mean_from_the_stack_with_no_layer": -0.088}, "r2SCAN": {"vacuum_step_hafnia_less_silica_eV": -0.617, "slab_gap_eV": 4.164, "highest_filled_state_shares": {"O": 0.94, "Si": 0.0, "Hf": 0.03, "Mg": 0.02}, "lowest_empty_state_shares": {"O": 0.58, "Si": 0.06, "Hf": 0.21, "Mg": 0.15}, "threshold_shift_V": -1.1, "largest_force_left_eV_per_angstrom": 0.063, "dopants": {"Mg": {"effective_coordination_number": 4.46, "oxygen_bond_angstrom": 2.036, "share_of_its_oxygens_on_Si": 0.51, "share_of_its_oxygens_on_Hf": 0.54}}, "Si_O_Si_bridges": 39, "oxygens_on_one_Si": 18, "O_O_bonds": 0}, "structure_from_the_learned_potentials": {"cell_angstrom": [10.5, 10.5, 29.0], "elements": "O O Si O O O O O O Si Si Si Si O O Si O Si O O O Si Si O O Si O O Si O O O O Si O Si Si O O Si O O O O O O O O Si O O O Si O O O O Si Si Si Si O Si Si O O O O O Si O O Hf O O Hf O Hf Hf O O O Hf Hf O O Hf O Hf O Hf O O O Hf O Hf O O O O O Hf O O O O O O O O O O O O O O O O Hf O O Hf Hf O O O Hf O O Hf Hf O O O Hf O O Hf Hf O Hf Hf Hf Mg O O Mg Mg Mg O Mg O Mg Mg O O Mg O O Mg O O Mg O Mg O Mg", "tags": "110010010100100011101110111010101001111001101001011001010110000100111010212121212121211122222212111112212222111211112111111211222211222212212122111111111111111111111111", "positions_angstrom": [[9.872, 2.645, 12.906], [4.49, 8.571, 9.977], [0.344, 5.976, 6.265], [9.718, 9.804, 5.453], [3.963, 4.045, 10.635], [4.152, 6.838, 7.952], [7.251, 0.693, 5.338], [9.543, 9.285, 9.674], [0.529, 8.757, 7.572], [8.264, 9.479, 10.602], [0.458, 9.596, 8.944], [3.5, 6.407, 6.525], [7.027, 7.274, 12.136], [6.832, 5.11, 6.815], [0.654, 3.058, 7.996], [5.507, 4.121, 6.683], [7.114, 10.364, 9.787], [1.517, 8.695, 11.72], [7.936, 5.66, 9.197], [6.113, 8.684, 7.957], [2.286, 2.158, 9.961], [5.212, 3.259, 9.788], [7.784, 4.867, 10.597], [4.323, 5.068, 6.068], [0.439, 8.346, 14.956], [0.654, 9.833, 14.359], [1.388, 3.96, 11.629], [5.189, 3.599, 8.191], [0.872, 2.051, 9.215], [5.562, 2.706, 5.811], [7.302, 5.703, 11.901], [8.28, 10.356, 7.541], [8.37, 10.34, 11.904], [6.818, 10.139, 8.224], [4.544, 0.043, 5.421], [0.402, 5.086, 15.254], [2.826, 3.035, 11.216], [5.407, 7.457, 12.256], [3.082, 8.716, 12.161], [5.759, 1.071, 5.975], [3.595, 9.379, 7.572], [7.506, 3.222, 15.118], [5.038, 1.762, 10.228], [9.48, 6.137, 7.194], [3.12, 2.268, 12.601], [8.721, 3.647, 7.545], [3.735, 7.748, 5.563], [0.845, 7.275, 12.13], [0.486, 8.895, 5.938], [10.257, 2.206, 10.369], [1.484, 9.131, 10.14], [1.92, 6.02, 6.742], [4.563, 8.34, 8.376], [9.29, 4.459, 11.074], [1.916, 9.595, 5.493], [6.696, 3.728, 10.333], [0.292, 7.362, 5.368], [4.607, 8.746, 11.591], [6.666, 2.071, 14.291], [8.717, 0.44, 6.07], [3.476, 9.358, 5.943], [0.119, 4.393, 5.786], [10.071, 3.192, 6.78], [10.311, 3.304, 11.532], [9.642, 1.796, 6.068], [0.574, 0.648, 8.568], [9.902, 0.271, 14.824], [1.897, 0.204, 14.886], [3.033, 8.199, 16.781], [8.234, 5.179, 7.682], [7.604, 8.019, 10.814], [5.866, 0.78, 7.571], [6.684, 5.924, 22.136], [1.651, 0.583, 17.832], [4.935, 7.038, 21.845], [1.482, 9.972, 19.446], [6.683, 4.551, 23.608], [4.988, 4.479, 19.497], [1.437, 3.26, 23.236], [1.363, 3.423, 17.947], [3.186, 4.551, 23.607], [6.683, 0.496, 19.994], [8.436, 8.511, 23.232], [4.57, 9.415, 16.439], [1.438, 9.766, 21.649], [3.138, 8.756, 19.619], [8.423, 1.418, 18.961], [7.28, 0.576, 14.641], [3.184, 5.924, 22.133], [3.185, 9.801, 23.608], [10.185, 0.678, 22.132], [10.185, 4.554, 23.608], [3.185, 2.11, 23.662], [6.685, 7.36, 23.661], [3.656, 7.181, 18.472], [1.437, 4.515, 21.652], [9.046, 8.7, 19.402], [9.594, 1.566, 17.277], [7.078, 1.512, 17.346], [6.596, 3.342, 19.147], [7.025, 2.213, 12.748], [8.433, 4.516, 21.653], [8.436, 3.26, 23.235], [10.258, 5.644, 19.954], [10.185, 2.112, 23.66], [3.184, 7.36, 23.658], [4.935, 1.789, 21.845], [10.185, 7.363, 23.66], [2.67, 2.395, 15.982], [0.705, 9.754, 12.703], [8.014, 4.565, 17.398], [8.434, 9.765, 21.648], [5.356, 8.576, 18.346], [10.426, 3.539, 15.481], [6.568, 5.72, 20.135], [3.194, 0.749, 19.975], [8.435, 7.04, 21.844], [10.069, 0.271, 19.964], [4.539, 10.288, 14.68], [6.476, 3.289, 17.001], [0.39, 8.45, 18.643], [5.185, 5.961, 17.985], [3.464, 1.453, 14.403], [6.685, 0.675, 22.135], [4.467, 0.519, 17.73], [8.221, 7.078, 18.69], [10.184, 9.804, 23.601], [1.436, 8.51, 23.232], [4.935, 9.762, 21.651], [1.437, 1.792, 21.845], [8.303, 4.989, 19.404], [1.572, 4.745, 19.451], [4.936, 4.513, 21.65], [6.686, 2.11, 23.661], [6.686, 9.801, 23.607], [4.936, 8.508, 23.234], [3.2, 3.382, 19.713], [8.435, 1.791, 21.844], [3.185, 0.675, 22.136], [3.044, 2.039, 18.17], [1.435, 7.04, 21.843], [4.913, 10.109, 19.547], [10.184, 5.926, 22.136], [4.936, 3.259, 23.234], [8.893, 0.979, 13.258], [8.347, 9.812, 18.051], [5.211, 2.405, 14.927], [6.676, 7.321, 17.491], [0.757, 1.494, 16.176], [9.843, 3.535, 17.362], [6.183, 8.441, 15.862], [6.374, 9.365, 14.025], [1.976, 5.179, 14.792], [8.966, 3.874, 14.087], [1.031, 7.535, 16.804], [7.81, 7.859, 13.42], [9.3, 3.184, 19.303], [2.789, 4.384, 16.481], [5.483, 9.953, 12.179], [10.432, 5.962, 16.48], [1.448, 5.586, 12.855], [10.102, 5.497, 13.838], [2.211, 5.899, 17.804], [8.402, 0.338, 16.282], [4.464, 3.533, 17.502], [6.361, 0.988, 11.346], [3.271, 5.884, 20.049], [9.769, 7.439, 13.577]]}, "structure_after_r2SCAN": {"cell_angstrom": [10.5, 10.5, 29.0], "elements": "O O Si O O O O O O Si Si Si Si O O Si O Si O O O Si Si O O Si O O Si O O O O Si O Si Si O O Si O O O O O O O O Si O O O Si O O O O Si Si Si Si O Si Si O O O O O Si O O Hf O O Hf O Hf Hf O O O Hf Hf O O Hf O Hf O Hf O O O Hf O Hf O O O O O Hf O O O O O O O O O O O O O O O O Hf O O Hf Hf O O O Hf O O Hf Hf O O O Hf O O Hf Hf O Hf Hf Hf Mg O O Mg Mg Mg O Mg O Mg Mg O O Mg O O Mg O O Mg O Mg O Mg", "tags": "110010010100100011101110111010101001111001101001011001010110000100111010212121212121211122222212111112212222111211112111111211222211222212212122111111111111111111111111", "positions_angstrom": [[9.806, 2.835, 12.851], [4.471, 8.572, 9.965], [0.344, 5.976, 6.265], [9.718, 9.804, 5.453], [3.976, 4.123, 10.577], [4.152, 6.838, 7.952], [7.251, 0.693, 5.338], [9.546, 9.293, 9.686], [0.529, 8.757, 7.572], [8.266, 9.482, 10.62], [0.458, 9.596, 8.944], [3.5, 6.407, 6.525], [7.015, 7.271, 12.152], [6.832, 5.11, 6.815], [0.654, 3.058, 7.996], [5.507, 4.121, 6.683], [7.111, 10.357, 9.793], [1.512, 8.834, 11.725], [7.881, 5.722, 9.16], [6.113, 8.684, 7.957], [2.298, 2.226, 9.931], [5.223, 3.292, 9.788], [7.79, 4.921, 10.562], [4.323, 5.068, 6.068], [0.411, 8.627, 14.917], [0.63, 10.118, 14.321], [1.374, 4.09, 11.546], [5.189, 3.599, 8.191], [0.878, 2.051, 9.215], [5.562, 2.706, 5.811], [7.388, 5.709, 11.925], [8.28, 10.356, 7.541], [8.375, 10.33, 11.942], [6.818, 10.139, 8.224], [4.544, 0.043, 5.421], [0.41, 5.342, 15.171], [2.807, 3.157, 11.158], [5.383, 7.345, 12.161], [3.071, 8.629, 12.151], [5.759, 1.071, 5.975], [3.595, 9.379, 7.572], [7.486, 3.444, 14.998], [5.026, 1.797, 10.218], [9.48, 6.137, 7.194], [3.091, 2.431, 12.554], [8.721, 3.647, 7.545], [3.735, 7.748, 5.563], [0.703, 7.489, 12.11], [0.486, 8.895, 5.938], [10.29, 2.211, 10.394], [1.514, 9.204, 10.128], [1.92, 6.02, 6.742], [4.563, 8.34, 8.376], [9.336, 4.536, 10.886], [1.916, 9.595, 5.493], [6.698, 3.78, 10.321], [0.292, 7.362, 5.368], [4.593, 8.67, 11.582], [6.608, 2.271, 14.241], [8.717, 0.44, 6.07], [3.476, 9.358, 5.943], [0.119, 4.393, 5.786], [10.071, 3.192, 6.78], [10.314, 3.405, 11.463], [9.642, 1.796, 6.068], [0.574, 0.648, 8.568], [9.824, 0.507, 14.718], [1.814, 0.545, 14.9], [3.019, 8.606, 16.718], [8.234, 5.179, 7.682], [7.618, 8.02, 10.84], [5.866, 0.78, 7.571], [6.672, 6.387, 22.061], [1.627, 1.016, 17.79], [4.923, 7.5, 21.77], [1.466, 10.396, 19.383], [6.67, 5.014, 23.534], [4.984, 4.914, 19.423], [1.424, 3.723, 23.162], [1.358, 3.845, 17.887], [3.174, 5.014, 23.532], [6.661, 0.956, 19.93], [8.423, 8.973, 23.157], [4.57, 9.784, 16.379], [1.425, 10.228, 21.575], [3.129, 9.203, 19.552], [8.422, 1.832, 18.912], [7.201, 0.788, 14.663], [3.172, 6.387, 22.059], [3.172, 10.264, 23.533], [10.173, 1.14, 22.057], [10.173, 5.016, 23.534], [3.173, 2.573, 23.588], [6.673, 7.823, 23.586], [3.636, 7.617, 18.418], [1.424, 4.978, 21.578], [9.038, 9.1, 19.36], [9.584, 1.947, 17.217], [7.072, 1.912, 17.3], [6.592, 3.792, 19.062], [6.953, 2.244, 12.68], [8.421, 4.978, 21.579], [8.423, 3.723, 23.161], [10.249, 6.085, 19.88], [10.173, 2.575, 23.586], [3.172, 7.822, 23.584], [4.923, 2.252, 21.771], [10.173, 7.826, 23.585], [2.66, 2.77, 15.942], [0.837, 10.002, 12.672], [7.995, 4.963, 17.287], [8.421, 10.228, 21.573], [5.355, 8.985, 18.312], [10.443, 3.795, 15.403], [6.562, 6.173, 20.051], [3.186, 1.194, 19.908], [8.422, 7.502, 21.77], [10.061, 0.702, 19.899], [4.472, 10.597, 14.598], [6.473, 3.672, 16.917], [0.379, 8.869, 18.583], [5.141, 6.376, 17.912], [3.408, 1.762, 14.399], [6.672, 1.137, 22.061], [4.442, 0.914, 17.643], [8.239, 7.487, 18.607], [10.172, 10.266, 23.527], [1.424, 8.973, 23.158], [4.922, 10.225, 21.576], [1.424, 2.254, 21.77], [8.292, 5.415, 19.319], [1.56, 5.172, 19.382], [4.924, 4.976, 21.576], [6.674, 2.573, 23.587], [6.673, 10.264, 23.532], [4.923, 8.971, 23.16], [3.197, 3.827, 19.64], [8.422, 2.254, 21.77], [3.172, 1.137, 22.062], [3.028, 2.459, 18.11], [1.422, 7.503, 21.769], [4.902, 10.547, 19.469], [10.172, 6.388, 22.062], [4.924, 3.722, 23.159], [8.789, 1.171, 13.172], [8.318, 10.21, 18.026], [5.17, 2.696, 14.845], [6.647, 7.685, 17.458], [0.739, 1.867, 16.132], [9.844, 3.933, 17.292], [6.134, 8.729, 15.821], [6.392, 9.53, 14.009], [1.971, 5.461, 14.693], [8.966, 4.109, 14.031], [1.004, 7.837, 16.765], [7.72, 7.904, 13.454], [9.298, 3.615, 19.219], [2.825, 4.792, 16.416], [5.483, 9.868, 12.173], [10.447, 6.209, 16.407], [1.392, 5.795, 12.754], [10.08, 5.722, 13.772], [2.196, 6.324, 17.736], [8.393, 0.698, 16.252], [4.473, 3.933, 17.423], [6.277, 0.954, 11.342], [3.25, 6.33, 19.982], [9.712, 7.664, 13.598]]}, "run_times": ["melt and quench of 2 cells with the learned potential PET-MAD, 64 runs (168 atoms): 2,048 to 5,435 s each on 4 vCPUs (AMD EPYC, Intel Xeon).", "r²SCAN relaxation, 128 runs (168 atoms): 111 to 1,016 s each on 16 vCPUs (AMD EPYC, Intel Xeon).", "HSE06 single point, 4 runs (168 atoms): 385 to 671 s each on 16 vCPUs (AMD EPYC, Intel Xeon)."]}